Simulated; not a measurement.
{"formula": "CaHgAl2Br8", "space_group": "R-3", "property": "effective masses", "method": {"name": "r²SCAN+rVV10 without spin–orbit coupling or phonons, as the bare bands' conductivity masses, averaged over each edge's carriers at 300 K", "program": "The DFT code and BoltzTraP2 26.3.1", "known_error": "We have no test on bands as narrow as its holes', whose masses depend strongly on the functional, and whose real carriers often hop as small polarons, while in our tests the electrons' masses of 12 semiconductors were 8% off HSE06's."}, "notes": ["A carrier's mass is the harmonic mean over directions.", "The distance to the next band is the least at one k-point, among the states within 0.1 eV of the edge.", "Values are capped at 50 mₑ. A heavier mass is only rough, and the interpolation's noise can make it far too light.", "Coordinates of k are in the reciprocal axes of the conventional cell.", "The remaining notes are on the crystal's structure and ground state.", "The gap of a halide in r²SCAN+rVV10 is typically 25 to 35% too narrow, by our tests."], "caution": "Some of these results are doubtful; see the notes after them.", "values": {"electron_mass_mₑ": 2.0, "electron_masses_by_direction_mₑ": {"in the ab plane": 1.5, "along c": 7.8}, "electron_density_of_states_mass_mₑ": 6.1, "effective_density_of_conduction_states_at_300_K_per_cm3": 3.8e+20, "conduction_bottom_at": "zone-boundary point k = (0, 0.5, 1)", "distance_to_the_next_conduction_band_eV": 0.01, "hole_mass_mₑ": 7.9, "hole_masses_by_direction_mₑ": {"in the ab plane": 5.3, "along c": "over 50"}, "hole_density_of_states_mass_mₑ": 14, "effective_density_of_valence_states_at_300_K_per_cm3": 1.3e+21, "valence_top_at": "zone-boundary point k = (0, 0.5, 1)", "distance_to_the_next_valence_band_eV": 1.16}, "structure": {"cell": {"a": 6.752, "c": 28.849}, "sites": [["Ca", "3a", 0, 0, 0], ["Hg", "3b", 0, 0, 0.5], ["Al", "6c", 0, 0, 0.2456], ["Br", "6c", 0, 0, 0.1679], ["Br", "18f", 0.0166, 0.3312, 0.2752]], "relaxed_in": "r²SCAN+rVV10", "starting_structure": "a calculated one from the Alexandria database"}, "ground_state": {"method": "r²SCAN+rVV10", "program": "dft", "energy_above_hull_meV_per_atom": 45, "magnetic_order": "none"}, "notes_on_the_results": {"notes": ["Holes, whose edge lies at the zone-boundary point k = (0, 0.5, 1): 5.33 mₑ in the ab plane and 210 along c, with a harmonic mean of 7.89. Their density-of-states mass, with all bands and valleys, is 14.0 mₑ. At the edge's own wavevector, the next band lies 1.22 eV lower. Among the states within 0.1 eV of the edge, that vertical distance falls to about 1.16 eV.", "HSE06 puts the conduction bottom at Γ, so the electrons' masses may differ from these.", "The remaining notes are on the crystal's structure and ground state.", "The crystal's relaxation moved far from the starting structure."]}, "run_times": {"this_property": ["r²SCAN+rVV10 single point with band energies, 6 runs (12 atoms, 32 k-points): from 4 s (bands at 35 k-points) to 18 s (bands at 320 k-points) on 16 vCPUs, summing to 65 s.", "BoltzTraP2, band interpolation and Boltzmann transport (12 atoms, 3 bands, 587 irreducible k-points): 14 s on 4 vCPUs (AMD EPYC).", "Together these used 18 vCPU-minutes."]}}